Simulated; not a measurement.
{"formula": "Ba2AlNpTe5", "space_group": "Cmc2_1", "property": "electric field gradients and quadrupole couplings", "method": {"name": "r²SCAN+rVV10", "program": "dft", "known_error": "In our tests on 74 crystals, none a known magnet or with a U, 83 quadrupole couplings lay typically 10% from the measured ones, but small ones can be far off, and in four salts with nearly degenerate d orbitals Fe's Mössbauer splittings were mostly 1.6 to 3 times too large."}, "notes": ["The gradients are for atoms at rest. Vzz is the tensor's principal value of largest size. A coupling is the size of eQVzz/h, for the isotope's tabulated quadrupole moment Q (Stone, IAEA, INDC(NDS)-0833, 2021). A site's number counts its element's sites in the structure's order.", "Spin–orbit coupling is left out, which can move the gradients at and beside Np and Te. In our tests it moved some heavy elements' by next to nothing, and Bi's in Bi₂Se₃ by over half.", "The gradients are those of the magnetic state, whose order, uneven filling of the orbitals or slight distortion can give a site a gradient or an asymmetry that the structure's symmetry forbids. Where it makes a site's atoms differ, the largest is given. An NQR line leaves out the hyperfine field of that order, which would split it.", "The remaining notes are on the crystal's structure and ground state.", "A partly filled 5f shell has several states in r²SCAN, and a calculation can end in one that is up to 0.1 eV per atom above the lowest, with another gap and another ranking of the magnetic orders.", "The ground state's moments on neptunium are the spins alone, without the orbital moments that spin–orbit coupling brings. The real moments on neptunium, and their order, may be quite different, or they may vanish.", "The ground state's band edges weren't searched for again with spin–orbit coupling, so its gap with that may be too wide. The ground state's two gaps alone don't show whether spin–orbit coupling has inverted the bands.", "With moments on an open 5f shell, the gap in r²SCAN+rVV10 was typically one to two thirds of HSE06's in our tests, both without spin–orbit coupling, which may narrow them.", "With spin–orbit coupling a gap in r²SCAN+rVV10 is usually too narrow, unless the bands are inverted, so it needn't be nearer the real one than the gap without.", "r²SCAN+rVV10 can choose the wrong magnetic order, or give one to a crystal that really has none."], "caution": "Some of these results are doubtful; see the notes after them.", "structure": {"cell": {"a": 4.519, "b": 20.196, "c": 14.265}, "sites": [["Ba", "4a", 0, 0.1203, 0], ["Ba", "4a", 0, 0.1239, 0.3558], ["Al", "4a", 0, 0.4408, 0.2641], ["Np", "4a", 0, 0.2013, 0.6605], ["Te", "4a", 0, 0.0385, 0.6608], ["Te", "4a", 0, 0.2983, 0.0113], ["Te", "4a", 0, 0.3143, 0.3191], ["Te", "4a", 0, 0.3527, 0.677], ["Te", "4a", 0, 0.5018, 0.4222]], "relaxed_in": "r²SCAN+rVV10", "starting_structure": "a calculated one from the Alexandria database"}, "values": {"sites": {"Ba1": {"Vzz_1e21_V_per_m2": 3.87, "asymmetry": 0.66, "isotope": "137Ba", "quadrupole_coupling_size_MHz": 22.1, "highest_NQR_line_MHz": 11.8}, "Ba2": {"Vzz_1e21_V_per_m2": 5.5, "asymmetry": 0.78, "isotope": "137Ba", "quadrupole_coupling_size_MHz": 31.4, "highest_NQR_line_MHz": 17.2}, "Al": {"Vzz_1e21_V_per_m2": -1.37, "asymmetry": 0.32, "Vzz_axis": "towards a neighbouring Te", "isotope": "27Al", "quadrupole_coupling_size_MHz": 4.85, "highest_NQR_line_MHz": 1.43}, "Np": {"Vzz_1e21_V_per_m2": null}, "Te1": {"Vzz_1e21_V_per_m2": 30.1, "asymmetry": 0.76}, "Te2": {"Vzz_1e21_V_per_m2": -0.48, "asymmetry": 0.67}, "Te3": {"Vzz_1e21_V_per_m2": 21.0, "asymmetry": 0.1}, "Te4": {"Vzz_1e21_V_per_m2": 4.53, "asymmetry": 0.22}, "Te5": {"Vzz_1e21_V_per_m2": 27.8, "asymmetry": 0.11}}}, "ground_state": {"method": "r²SCAN+rVV10", "program": "dft", "energy_above_hull_meV_per_atom": 0, "magnetic_order": "antiferromagnetic", "kind_of_order_is_decided_in_this_method": false}, "notes_on_the_results": {"notes": ["In 10²¹ V/m², Vzz comes out as −3.98 (asymmetry 0.96) at Np. That isn't given as a value, since the f shell may be partly filled, and this calculation can't be relied on for which of its orbitals are filled.", "By Löwdin's projections, Al's p orbital along the axis of Vzz holds 0.63 electrons, and the two across it 0.60 each on average. These counts move charge from anions to cations, so they compare only between sites with like neighbours, and to about 0.03 electron. In our tests an imbalance of under 0.2 electron followed the gradient poorly.", "Where the asymmetry is near 1, Vzz's sign and axis say little.", "The remaining notes are on the crystal's structure and ground state.", "Its orders lie further apart than couplings of spins could put them, mostly by their fillings of the 5f orbitals, so the order is in doubt."]}, "run_times": {"this_property": ["r²SCAN+rVV10 single point with electric field gradients (36 atoms, 36 k-points, spin-polarised): 22 min on 16 vCPUs (Intel Xeon).", "r²SCAN+rVV10 single point (36 atoms, 36 k-points, spin-polarised): 40 min on 16 vCPUs (Intel Xeon).", "Together these used 17 vCPU-hours."]}}